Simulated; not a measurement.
{"formula": "KTlPdBr6", "space_group": "C2", "property": "Bader charges", "method": {"name": "r²SCAN+rVV10, with Bader's analysis of the density", "program": "our DFT code", "known_error": "In our tests on over 100 crystals, our DFT code's and VASP's mean charges of an element differed by 0.01 e in the median, and by about 0.3 e at most, in perchlorates, where our DFT code's match a calculation with all the electrons."}, "notes": ["Sites are numbered by element in the order of the structure's list, and are given only where an element's atoms differ by 0.05 e or more.", "A Bader charge is not an oxidation state: in a salt it's usually smaller, and in an alloy it also counts how the atoms share the space.", "Our own script averages the atoms' charges, and gives any maximum of the density on a bond between two like atoms of a non-metal or metalloid to those atoms.", "The values leave out spin–orbit coupling.", "The remaining notes are on the crystal's structure and ground state.", "In our tests on compounds of Rh, Ir, Pd, Pt or Au with oxygen or a halogen, the gap in r²SCAN+rVV10 was typically 30 to 50% narrower than HSE06's, which may itself be too wide."], "structure": {"cell": {"a": 7.624, "b": 11.047, "c": 7.083, "beta": 100.1}, "sites": [["K", "2a", 0, 0, 0], ["Tl", "2b", 0, 0.645, 0.5], ["Pd", "2b", 0, 0.2812, 0.5], ["Br", "4c", 0.134, 0.4379, 0.7197], ["Br", "4c", 0.1797, 0.7716, 0.7838], ["Br", "4c", 0.1881, 0.1259, 0.6817]], "relaxed_in": "r²SCAN+rVV10", "starting_structure": "a calculated one from the Alexandria database"}, "values": {"mean_charges_e": {"K": 0.86, "Tl": 1.13, "Pd": 0.52, "Br": -0.42}, "charges_of_unlike_sites_e": {"Br1": -0.37, "Br2": -0.47, "Br3": -0.41}, "mean_basin_volumes_Å3": {"K": 22.0, "Tl": 20.5, "Pd": 18.8, "Br": 37.8}}, "ground_state": {"method": "r²SCAN+rVV10", "program": "our DFT code", "energy_above_hull_meV_per_atom": 83, "magnetic_order": "none"}, "run_times": {"this_property": ["Our DFT code, r²SCAN+rVV10 single point with Bader charges (9 atoms, 144 k-points): 42 s on 4 vCPUs (Intel Xeon)."]}}